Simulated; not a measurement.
{"formula": "K3Ag3As2", "space_group": "R-3m", "property": "point defect", "of": {"defect": "K vacancy", "site": ["K", "3a", 0, 0, 0]}, "method": {"name": "HSE06 supercell at one k-point, with the atoms held where r²SCAN+rVV10 left them after a search in PBEsol, and corrected for its size", "program": "VASP 6.6.1, with our DFT code for the band gap and the permittivities, and pydefect 0.10.1 for the correction"}, "notes": ["A shallow level's depth isn't the hybrid's own, since the model takes its mass and permittivity from the study in r²SCAN.", "The remaining notes are on the crystal's structure and ground state.", "The gap in r²SCAN+rVV10 is typically 20 to 30% too narrow, by our tests."], "caution": "Some of these results are doubtful; see the notes after them.", "structure": {"cell": {"a": 5.909, "c": 21.313}, "sites": [["K", "3a", 0, 0, 0], ["K", "6c", 0, 0, 0.4089], ["Ag", "9d", 0.5, 0, 0.5], ["As", "6c", 0, 0, 0.2557]], "relaxed_in": "r²SCAN+rVV10", "starting_structure": "a measured one from the Crystallography Open Database"}, "values": {"host_band_gap_eV": 1.64, "stable_charges": [0, -1], "transition_levels": [{"charges": "0/-1", "above_valence_band_eV": 0.08, "below_conduction_band_eV": 1.56, "kind": "shallow acceptor"}]}, "ground_state": {"method": "r²SCAN+rVV10", "program": "our DFT code", "energy_above_hull_meV_per_atom": 0, "magnetic_order": "none"}, "notes_on_the_results": {"notes": ["Charges from +1 to −1 were calculated, in a supercell of 48 atoms whose images lie 11.5 Å apart. There, at one mean-value k-point, away from Γ, VASP relaxed six defect structures with PBEsol, and then, with r²SCAN+rVV10, the best at each charge that the defect held. A relaxation stops, often at its first step in the second functional, once it is predicted to gain under 4 meV more in the first or 8 meV in the second, and that gain is counted. One that runs out of steps may have up to 50 meV left. The size correction (after Kumagai and Oba) uses a static permittivity of 11.6 to 11.9 by axis. Of two sites it is on the one that is lowest at a charge of −1, by 0.06 eV in PBEsol. Its other charges were started only there, and on another site its levels may differ.", "VASP then ran HSE06 on two of the defect's structures and on the perfect cell, with the atoms held. Those are the states that were stable in r²SCAN or might become so, and the hybrid hasn't tested any other charge. The valence-band top is the perfect cell's highest level, moved by r²SCAN's step from its k-point to the true top, and the gap of 1.6 eV is HSE06's by our DFT code.", "As the Fermi level rises through the gap, the defect's charge goes from 0 to −1. (0/−1) is shallow: no deeper state of its hole was found, and a hydrogen-like model with a calculated band mass of 0.81 free-electron masses binds it by roughly 0.078 eV. No positive state was found to be stable in the gap.", "Counting from the valence-band top, the study from r²SCAN+rVV10's energies, in the same gap, has (0/−1) shallow, about 0.078 eV from the valence-band top by a hydrogen-like model.", "At a charge of −1, its 6 nearest K (at first 3.77 Å away) move about 0.25 Å inwards, its 6 nearest As (at first 3.79 Å away) move about 0.05 Å outwards, and its 6 nearest Ag (at first 3.94 Å away) move about 0.05 Å outwards.", "In HSE06 some of the charge is in a band at a charge of 0, so that state is left out.", "These further numbers aren't settled. A state at a charge of 0 isn't counted, since some of the charge is in a band. If it is counted, then by HSE06's own states, at 0 and −1, (0/−1) lies 0.00 eV above the valence-band top. The energy of so spread a hole depends on the cell. At its one k-point, the perfect crystal's highest filled level lies 0.27 eV below the valence-band top, and the hole gains up to 0.10 eV by exchange with itself."], "on_the_method": {"known_error": "This sort of defect wasn't checked systematically, but donors' levels deeper than 0.1 eV were 0.3 eV from measured ones on average, and anion vacancies' 0.5 eV."}}, "run_times": {"this_property": ["Our DFT code, r²SCAN single point, 2 runs (8 atoms): 6 s (50 k-points) and 6 s (196 k-points) on 4 vCPUs (AMD EPYC).", "Our DFT code, r²SCAN single point with band energies, 2 runs (8 atoms, 50 k-points): 4 s (bands at 12 k-points) and 7 s (bands at 48 k-points) on 4 vCPUs (AMD EPYC).", "Our DFT code, HSE06 single point with band energies (8 atoms, 108 k-points, bands at 2 k-points): 78 s on 16 vCPUs (AMD EPYC).", "Our DFT code, r²SCAN single point with band energies (8 atoms, 108 k-points, bands at 4 k-points): 8 s on 4 vCPUs (AMD EPYC).", "Our DFT code, r²SCAN DFPT Γ-point phonons, permittivity and Born charges with their ground state (8 atoms, 128 k-points, further k-points of its own for the field's response): 62 s on 16 vCPUs (AMD EPYC).", "pydefect, finite-size charge corrections, 6 runs: 2 s each on 4 vCPUs (Intel Xeon), summing to 12 s.", "Its runs, timed or not, include those on the perfect crystal, and the semilocal search for the defect's structures."]}}